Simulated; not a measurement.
{"formula": "Hf4CoPt", "space_group": "I422", "property": "magnetic moments under pressure", "method": {"name": "r²SCAN, from cells of slightly less and more volume with the shape and atoms relaxed, at 0 K", "program": "dft", "known_error": "In our tests of r²SCAN on three strongly magnetic metals, the net moment's fall with pressure was within 12% of the measured one in two of them, but three times too small in YFe₂, and in 29 crystals whose d ln m/d ln V was 1 or more, another meta-GGA found no magnetic order in half, and typically differed by a factor of two in the rest."}, "notes": ["The values leave out spin–orbit coupling.", "The remaining notes are on the crystal's structure and ground state.", "r²SCAN puts the magnetic metals Cr, Fe and Co too low in energy beside many of their compounds, so one that has been made can seem unstable, most of all where that element is among its competing phases.", "r²SCAN can give a metal moments that are too large, or that the real one lacks, and can choose the wrong order."], "values": {"log_moment_slope_with_log_volume": 3.23, "hydrostatic_bulk_modulus_GPa": 135}, "structure": {"cell": {"a": 6.442, "c": 5.484}, "sites": [["Hf", "8j", 0.168, 0.668, 0.25], ["Co", "2a", 0, 0, 0], ["Pt", "2b", 0, 0, 0.5]], "relaxed_in": "r²SCAN", "starting_structure": "a calculated one, made by putting other elements into a structure from the Materials Project or the Crystallography Open Database and relaxing it with the learned potential PET-OMat"}, "ground_state": {"method": "r²SCAN", "program": "dft", "energy_above_hull_meV_per_atom": 70, "magnetic_order": "antiferromagnetic"}, "notes_on_the_results": {"notes": ["With 2% less and more volume (steps of 0.02 in ln V), and the shape and atoms relaxed, in the same magnetic order, the pressure changes by +2.80 and −2.59 GPa, which is a bulk modulus of 135 GPa. Each 1% of volume changes a by 0.26% and c by 0.48%.", "The integral of the spin density's size, which is 0.29 μB per atom, changes by −6.81% when squeezed and by +6.13% when stretched, so d ln m/d ln V is 3.23."]}, "run_times": {"this_property": ["r²SCAN relaxation in a fixed cell, 5 runs (24 atoms, 192 k-points, spin-polarised): from 2.0 min (2 steps) to 2.9 min (3 steps) on 16 vCPUs (AMD EPYC), summing to 12 min."]}}